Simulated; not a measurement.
{"formula": "La3ZnN", "space_group": "R-3c", "property": "orbital make-up of the electronic states", "method": {"name": "r²SCAN+rVV10, with Löwdin's projections of the states", "program": "our DFT code", "known_error": "In our tests on 61 crystals, our DFT code and VASP agreed within 0.05 eV on a centre and 1 point on a share nine times in ten, but another choice of orbitals often changes a share by 10 to 60% of itself, and typically moves a centre by 0.1 eV, or by 0.3 for an early metal's d and 0.7 for a metal's p."}, "notes": ["Our DFT code projects the states on free atoms' orbitals, made orthogonal by Löwdin's method, and our own script averages over energy, so counts and shares are approximate.", "A shell's centre is the mean energy of the middle 80% of its filled states, over all its element's atoms, and its marks are the means around their 10% and 90% points. Its count includes its share of the bonds, so a formally empty shell has one too.", "What a shell has below the lowest energy that is counted, as in the 2s bands of N, O and F, is left out, so its count can be short.", "In our tests against measurement (in arXiv:1505.05245 and arXiv:2007.11150), r²SCAN put the d states of Zn and Cd 1.6 to 3.2 eV too high.", "Energies are from the Fermi level, and states are counted down to −12 eV, or −17 for Zn 3d. A shell may have gaps between its marks, so its centre is a mean and needn't be a level. Weight in a distant band can pull a mark far out, and the centre too.", "Densities of states are of both spins, and are converged to about 5%, except beside narrow peaks and in dips. Those at the Fermi level are averaged over about 0.1 eV, so beside a steep edge they take in its tail.", "The rest of the states lies in shells that aren't named, such as most elements' outer s, or in no orbital, as between the atoms. Most metals' empty p shells aren't projected on, so their neighbours' counts and shares take in part of that weight.", "The d shell of La is wide enough to take in part of the neighbours' states, so its weight in the filled states and at the Fermi level can be too high.", "The f shell of La is empty in the free atom, so its count is mixed in from other states, and its weight in the filled states and at the Fermi level depends much on the projection."], "values": {"filled_shells": {"La 5d": {"electrons_per_atom": 2.1, "centre_eV": -1.64, "lower_mark_eV": -4.1, "upper_mark_eV": -0.4}, "La 4f": {"electrons_per_atom": 0.2, "centre_eV": -1.93, "lower_mark_eV": -3.8, "upper_mark_eV": -0.4}, "Zn 3d": {"electrons_per_atom": 9.9, "centre_eV": -6.96, "lower_mark_eV": -7.0, "upper_mark_eV": -6.9}, "N 2p": {"electrons_per_atom": 3.9, "centre_eV": -3.11, "lower_mark_eV": -4.0, "upper_mark_eV": -2.2}}, "states_at_the_fermi_level_per_eV_per_atom": 0.27, "mean_states_per_eV_per_atom_in_ranges_from_the_fermi_level": {"−1.5 to 0 eV": 0.71, "−0.3 to 0 eV": 0.43, "0 to 0.3 eV": 0.64, "0 to 1.5 eV": 0.96}, "shares_at_the_fermi_level_percent": {"La 5d": 79, "La 4f": 7, "N 2p": 1, "the rest": 13}, "states_at_the_fermi_level_per_eV_per_atom_of_its_element": {"La 5d": 0.35, "La 4f": 0.031, "Zn 3d": 0.005, "N 2p": 0.018}}, "structure": {"cell": {"a": 7.103, "c": 17.505}, "sites": [["La", "18e", 0.4289, 0, 0.25], ["Zn", "6a", 0, 0, 0.25], ["N", "6b", 0, 0, 0]], "relaxed_in": "r²SCAN+rVV10", "starting_structure": "a calculated one from the Alexandria database"}, "ground_state": {"method": "r²SCAN+rVV10", "program": "our DFT code", "energy_above_hull_meV_per_atom": 0, "magnetic_order": "none"}, "notes_on_the_results": {"notes": ["Within 1.5 eV of the Fermi level the density of states, per eV and atom and averaged over about 0.1 eV, is highest (1.33) at +1.30 eV. Within 1.5 eV of the Fermi level it is lowest (0.23) at −0.05 eV."]}, "run_times": {"this_property": ["Our DFT code, r²SCAN+rVV10 single point with density of states (10 atoms, 6×6×6 k-mesh, 12×12×12 k-mesh for the density of states): 28 s on 16 vCPUs (AMD EPYC)."]}}